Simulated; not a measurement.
{"formula": "Y5Mg4Al4", "space_group": "I4/m", "property": "plasma frequency and Fermi velocity", "method": {"name": "r²SCAN", "program": "The DFT code and BoltzTraP2 26.3.1", "known_error": "In our tests on 28 metals, its plasma frequencies missed the measured ones by 13% in the median and were mostly too high, most of all in the magnets Fe and FeSn, at 1.7 and 2.6 times the measured."}, "notes": ["BoltzTraP2 interpolated the bands from 294 irreducible k-points. The sums over the Fermi surface are at 300 K, without spin–orbit coupling. The plasma frequency is Drude's, unscreened. All electrons are taken to have one mean free path λ, which isn't calculated. Correlations that make electrons heavier are left out."], "structure": {"cell": {"a": 12.022, "c": 4.483}, "sites": [["Y", "2a", 0, 0, 0], ["Y", "8h", 0.3016, 0.3737, 0], ["Mg", "8h", 0.1071, 0.5838, 0], ["Al", "8h", 0.0639, 0.2498, 0]], "relaxed_in": "r²SCAN", "starting_structure": "a calculated one from the Alexandria database"}, "values": {"plasma_frequency_eV": 2.18, "rms_fermi_velocity_1e5_m_per_s": 2.79, "resistivity_times_mean_free_path_1e-16_ohm_m2": 30.7, "lowest_plasma_frequency_eV": 2.11, "highest_plasma_frequency_eV": 2.33, "resistivity_times_mean_free_path_along_best_axis_1e-16_ohm_m2": 28.4, "resistivity_times_mean_free_path_along_worst_axis_1e-16_ohm_m2": 32.1}, "ground_state": {"method": "r²SCAN", "program": "dft", "energy_above_hull_meV_per_atom": 62, "magnetic_order": "none"}, "notes_on_the_results": {"notes": ["The plasma frequency is 2.11 eV in the ab plane and 2.33 along c, with a root mean square of 2.18. On their own k-mesh, these sums have 0.58 states per eV and atom at the Fermi level.", "The resistivity times λ is 32.1 × 10⁻¹⁶ Ω m² in the ab plane and 28.4 along c, with a harmonic mean of 30.7."]}, "run_times": {"this_property": ["r²SCAN single point with band energies, 5 runs (13 atoms, 160 k-points): from 8 s (bands at 53 k-points) to 27 s (bands at 320 k-points) on 16 vCPUs (AMD EPYC), summing to 79 s.", "BoltzTraP2, band interpolation and Boltzmann transport, 3 runs (13 atoms, 10 bands): from 3 s (53 irreducible k-points) to 4 s (294 irreducible k-points) on 4 vCPUs (AMD EPYC), summing to 10 s.", "Together these used 22 vCPU-minutes."]}}